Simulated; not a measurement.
{"formula": "USb2", "space_group": "P4/nmm", "property": "relaxed structure and formation energy", "method": {"name": "r²SCAN+rVV10", "program": "dft", "known_error": "On compounds of Pa to Cm in our tests, with or without rVV10, it missed over 50 measured formation enthalpies by 0.07 to 0.08 eV per atom and 147 volumes by 2.2% on average."}, "notes": ["A learned potential took the relaxation's first steps, and DFT finished it. No distortion of lower symmetry was looked for, except any that an order of spins or orbitals brings, so the crystal may be unstable against one.", "The values with spin–orbit coupling rest on a further run, with no atom moved and the spins started along c. All the others leave it out. With Pa to Cm we haven't tested the coupling's effect on the formation energy, which can differ much between functionals.", "The hull is built from a list of measured and predicted phases of these elements, in the same method. Most of those were relaxed by a learned potential and then loosely by DFT, which in a few left the potential's cell as it was.", "In our tests the cohesive energies of Th to Cm missed by up to 1 eV per atom.", "The states at the Fermi level are averaged over about 0.1 eV.", "A label such as Sb1 counts that element's sites, in the structure's order.", "The formation energy is relative to α-U and rhombohedral Sb.", "Our list of phases has no other structure of this formula, so none was compared.", "A partly filled 5f shell has several states in r²SCAN, and a calculation can end in one that is up to 0.1 eV per atom above the lowest, with another gap and another ranking of the magnetic orders. In our tests, r²SCAN's volumes for metals with moments on uranium ran from 4% too small to 7% too large.", "The moments on uranium are the spins alone, without the orbital moment, which opposes the spin and is usually as large or larger. The real moments on uranium, and their order, may be quite different, and in many such metals they vanish.", "Uranium has no stable isotope, so this crystal is radioactive.", "DFT can miss strong correlation in the 5f bands of uranium, so the real states at the Fermi level may be quite different.", "r²SCAN+rVV10 can give a metal moments that are too large, or that the real one lacks, and can choose the wrong order."], "caution": "Some of these results are doubtful; see the notes after them.", "values": {"formation_energy_eV_per_atom": -0.524, "energy_above_hull_meV_per_atom": 0, "cohesive_energy_eV_per_atom": 4.39, "band_gap_eV": 0.0, "states_at_fermi_level_per_eV_per_atom": 0.57, "unenhanced_sommerfeld_coefficient_mJ_per_K2_per_mol_of_atoms": 1.34, "density_g_per_cm3": 9.71, "volume_Å3_per_atom": 27.45, "magnetic_order": "antiferromagnetic", "kind_of_order_is_decided_in_this_method": true, "net_moment_μB_per_formula_unit": 0.0, "formation_energy_with_spin_orbit_eV_per_atom": -0.539, "band_gap_with_spin_orbit_eV": 0.0, "states_at_fermi_level_with_spin_orbit_per_eV_per_atom": 0.59, "dimensions_of_bonding": 3, "is_polar": false, "nearest_neighbours_Å": {"Sb–Sb": 3.05, "U–Sb": 3.13}, "neighbours": {"U": "9 Sb (4 at 3.13, 1 at 3.18 and 4 at 3.28 Å)", "Sb1": "4 Sb at 3.05 Å and 4 U at 3.28 Å", "Sb2": "5 U (4 at 3.13 and 1 at 3.18 Å) [square pyramid]"}, "lowest_mixture_of_other_formulas": [{"formula": "U4Sb5", "space_group": "P6_3/mcm", "share_of_atoms": 0.75, "formation_energy_eV_per_atom": -0.635, "structure_is_by_analogy": true}, {"formula": "Sb", "share_of_atoms": 0.25}], "energy_above_that_mixture_meV_per_atom": -48}, "measured": ["Measured at an unlisted temperature: a = 4.272 Å and c = 8.741 Å (Zeitschrift für Kristallographie 171, 23, 1985; COD 9008363). The relaxed volume is 3.2% larger. In the measured cell, the relaxed fractional coordinates put every atom within 0.04 Å of its measured place.", "The measured enthalpy of formation is −0.607 eV per atom, at 298 K, from a table of recommended values, taken here to be of the form with space group P4/nmm (assessed by Wagman et al., NBS Technical Note 270-8, 1981).", "The measured magnetic order is antiferromagnetic, with k = (0, 0, 1/2), by neutron diffraction, on a single crystal (Miao et al., arXiv:1906.09474, 2019).", "The measured ordered moment of its U atoms is 1.9 μB, at a low temperature, by neutron diffraction, on a single crystal (Miao et al., arXiv:1906.09474, 2019). In U the orbital moment opposes the spin and is often the larger, so the measured moment can't be compared with a calculated spin, and any nearness of the two is chance.", "The measured Néel temperature is 202.3 K, from the thermal expansion, on a single crystal (Stillwell et al., arXiv:1609.09845, 2016).", "The measured direction of the moments is along c, at 125 K, by magnetostriction in high fields, on single crystals (Stillwell et al., arXiv:1609.09845, 2016).", "The measured Weiss temperature is 18 K, from the magnetic susceptibility (quoted by Stillwell et al., arXiv:1609.09845, 2016).", "The measured effective moment of the f ion is 3.04 μB (quoted by Aoki, thesis, 2000).", "The measured bulk modulus is 68.7 GPa, at room temperature, by x-ray diffraction under pressure, on a powder (Brubaker et al., arXiv:2002.00028, 2020).", "The measured heat capacity is 26.72 J/(K·mol of atoms), at 298 K, from a table of recommended values (assessed by Wagman et al., NBS Technical Note 270-8, 1981).", "The measured standard entropy is 47.15 J/(K·mol of atoms), at 298 K, from a table of recommended values (assessed by Wagman et al., NBS Technical Note 270-8, 1981).", "The measured Sommerfeld coefficient is 27 mJ/K² per mole of formula units, from the heat capacity (quoted by Giannakis et al., Science Advances, 2019).", "A measured enthalpy of formation is usually for about 298 K, and from the elements in their standard states. It includes zero-point motion and the heat that the compound and its elements take up from 0 K, which a calculated formation energy leaves out.", "A real order can be non-collinear, or repeat over a longer distance than any of the few arrangements that are calculated.", "An ordered moment that is measured by neutrons includes the orbital part, and in an antiferromagnet is lowered by zero-point fluctuations of the spins, while a calculated one is the spin within a sphere.", "Measured: Sommerfeld coefficient 4.16 mJ/(K²·mol of atoms) (powder, adiabatic calorimetry).", "Measured: band gap 0 eV (a metal, no gap).", "Measured: density 10.04 g/cm³ (tetragonal).", "Measured: formation enthalpy -176 kJ/mol (298 K).", "Measured: formation enthalpy -176 kJ/mol (at 298 K, from a table of recommended values).", "Measured: formation enthalpy -0.608 eV/atom (298 K).", "Measured: volume 26.59 Å³/atom (diffraction)."], "structure": {"origin_choice": 2, "cell": {"a": 4.316, "c": 8.841}, "sites": [["U", "2c", 0.25, 0.25, 0.2799], ["Sb", "2a", 0.75, 0.25, 0], ["Sb", "2c", 0.25, 0.25, 0.6392]], "relaxed_in": "r²SCAN+rVV10", "before_relaxation": {"source": "a measured one from the Crystallography Open Database", "space_group": "P4/nmm", "origin_choice": 2, "cell": {"a": 4.272, "c": 8.741}, "sites": [["U", "2c", 0.25, 0.25, 0.28], ["Sb", "2a", 0.75, 0.25, 0], ["Sb", "2c", 0.25, 0.25, 0.635]]}}, "notes_on_the_results": {"notes": ["The relaxed crystal is itself among the listed phases, one from the Materials Project, and the Materials Project or the COD lists a sample in its space group.", "In its magnetic order, a distortion strains the crystal by up to 1.5% and shifts atoms by up to 0.02 Å, which is averaged out in the structure that is given."]}, "run_times": {"relaxation_and_ground_state": ["r²SCAN+rVV10 single point, 8 runs (6 atoms): from 15 s (64 k-points, spin-polarised) to 75 s (294 k-points, spin-polarised, light settings) on 4 vCPUs (AMD EPYC), summing to 5.8 min.", "r²SCAN+rVV10 single point, 8 runs (12 atoms, spin-polarised): from 20 s (196 k-points, light settings) to 2.1 min (192 k-points, light settings) on 16 vCPUs (AMD EPYC), summing to 9.2 min.", "r²SCAN+rVV10 relaxation, 6 runs (spin-polarised): from 48 s (6 atoms, 512 k-points, 5 steps) to 17 min (12 atoms, 256 k-points, 9 steps) on 16 vCPUs (AMD EPYC), summing to 31 min.", "r²SCAN+rVV10 single point with band energies (12 atoms, 256 k-points, bands at 222 k-points, spin-polarised): 1.9 min on 16 vCPUs (AMD EPYC).", "r²SCAN+rVV10 single point with density of states (12 atoms, 72 k-points, 576-point k-mesh for the density of states, spin-polarised): 52 s on 16 vCPUs (AMD EPYC).", "r²SCAN+rVV10+SOC single point with density of states (12 atoms, 72 k-points, 576-point k-mesh for the density of states): 11 min on 16 vCPUs (AMD EPYC).", "Together these used 15 vCPU-hours."]}}